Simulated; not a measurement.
{"formula": "GaN", "space_group": "F-43m", "property": "relaxed structure and ground state", "method": {"name": "OFR2", "program": "VASP 6.6.1", "in_general": "The crystal is relaxed with density functional theory in VASP, a plane-wave PAW code, using OFR2, a meta-GGA functional that takes the density's Laplacian in place of the orbitals' kinetic energy, with spin. DFT starts from a learned potential's guess (PET-MAD or PET-OMat) where that lies near the starting structure, and from the starting structure too where the guess goes far. A few collinear magnetic orders are tried wherever a moment survives, and the relaxation keeps the starting symmetry unless such an order lowers it. All this is at 0 K, for perfectly ordered crystals, without zero-point energy, spin–orbit coupling, a Hubbard U or long-range dispersion forces. VASP gives the energies, forces and stresses, and our own optimiser moves the atoms and the cell, with the stress corrected for the finite cutoff. In our tests 14 of 17 magnets with up to four atoms gave a result, for 4 to 38 core-hours each, and most larger ones hadn't after three hours on 16 CPUs. Its stress missed its energy's slope by enough to move the volumes of elemental H, Mn and Fe by 4 to 5%, and its forces on Zr were noisy by up to 0.08 eV/Å. Two elements that it doesn't take here converged in it to energies that seem too low by over 0.1 eV per atom, and a compound could do the same.", "caveats": ["In our tests this functional took one or more elements, which it isn't run on, to energies that seem too low by over 0.1 eV per atom. A compound could do the same."]}, "values": {"volume_Å3_per_atom": 11.46, "density_g_per_cm3": 6.07, "formation_energy_eV_per_atom": -0.601, "band_gap_eV": 1.63, "least_direct_gap_eV": 1.63, "magnetic_order": "none"}, "structure": {"cell": {"a": 4.509}, "sites": [["Ga", "4a", 0, 0, 0], ["N", "4c", 0.25, 0.25, 0.25]], "relaxed_in": "OFR2", "starting_structure": "a calculated one from the Open Quantum Materials Database", "before_relaxation": {"space_group": "F-43m", "cell": {"a": 4.516}, "sites": [["Ga", "4a", 0, 0, 0], ["N", "4c", 0.25, 0.25, 0.25]]}}, "notes_on_the_results": {"notes": ["Relaxed GaN: space group F-43m, 2 atoms in the primitive cell, 11.46 Å³ per atom, 6.07 g/cm³", "Neighbours: Ga has 4 N at 1.95 Å [GaN₄ tetrahedron]. N has 4 Ga at 1.95 Å. The shortest Ga–Ga distance is 3.19 Å.", "Formation energy: −0.601 eV per atom, from α-Ga (space group Cmce) and N₂ molecules.", "Magnetism: no moments survive from a start with parallel spins.", "Band gap (OFR2): 1.63 eV, direct, at Γ."]}, "run_times": {"this_calculation": ["VASP, OFR2 single point, 2 runs (2 atoms): 16 s (10×10×10 k-mesh) and 17 s (6×6×6 k-mesh, spin-polarised, light settings) on 4 vCPUs (Intel Xeon).", "The learned potential PET-OMat, finite-difference Hessian to precondition DFT's relaxation (2 atoms): 9 s on 4 vCPUs (AMD EPYC).", "VASP, OFR2 relaxation (2 atoms, 6×6×6 k-mesh, 3 steps): 28 s on 4 vCPUs (Intel Xeon).", "VASP, OFR2 single point with band energies (2 atoms, 7×7×7 k-mesh, bands at 98 k-points): 31 s on 4 vCPUs (Intel Xeon).", "Together these used 6.7 vCPU-minutes."]}}